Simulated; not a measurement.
{"formula": "Cu2ZrSe2S", "space_group": "C2/m", "property": "Seebeck coefficient against doping and temperature", "of": {"carriers": "electrons"}, "method": {"name": "Boltzmann equation at a constant relaxation time, on r²SCAN's bands with spin–orbit coupling", "program": "The DFT code and BoltzTraP2 26.3.1", "known_error": "In our tests on 18 doped crystals with gaps under 1 eV in r²SCAN, it missed 76 measured coefficients by 24 μV/K in the median, and nine in ten by under 100. Our checks add no k-points between the lines that a note describes, so a value can occasionally be off by several times what they show, above all where many bands cross near an edge, as in a supercell."}, "notes": ["The undoped values hang on the gap, and the coefficient above all on the assumption that electrons and holes have the same relaxation time. At 300 K they hold only for a perfect crystal, since a real one's defects can outnumber so few carriers.", "Each mass is that of one parabolic band with as many electrons and the same conductivity or Seebeck coefficient. Those are of the electrons alone, and count the undoped crystal's own among them.", "The values without an axis are for grains of all orientations side by side. In so low a symmetry the axes are the conductivity's principal ones, which are found anew at each doping and temperature.", "While one sign of carrier conducts, the coefficient depends on how the relaxation time changes with energy, and not on its length. The second set of values has scattering in proportion to the density of states, which in doped crystals missed measurements by more, nearly always falling short, and sometimes had the wrong sign.", "The highest power factor is sought among the dopings of 10¹⁷ to 10²¹ per cm³ that give the coefficient the carriers' own sign, and leave the Fermi level within 0.5 eV of the gap.", "Doping only moves the Fermi level in the static crystal's bands, which is crude at 10²¹ per cm³. Phonon drag and polarons are left out, and whether the crystal can be so doped or so heated isn't calculated.", "The remaining notes are on the crystal's structure and ground state.", "r²SCAN puts Cu's and Ag's filled d levels too high, so such a compound's gap is typically 0.6 to 1.1 eV too narrow, and can close."], "caution": "Some of these results are doubtful; see the notes after them.", "values": {"net_doping_per_cm3": [1e+18, 1e+19, 1e+20, 1e+21], "seebeck_coefficient_microvolt_per_K": {"300 K": [-517, -321, -146, -21], "600 K": [-542, -412, -220, -45], "900 K": [-114, -349, -256, -69]}, "seebeck_coefficient_with_scattering_by_density_of_states_microvolt_per_K": {"300 K": [-465, -270, -97, -22], "600 K": [-491, -356, -170, -40], "900 K": [-186, -335, -216, -52]}, "seebeck_coefficient_by_axis_microvolt_per_K": {"best conducting": {"300 K": [-520, -325, -153, -28], "600 K": [-546, -421, -231, -52], "900 K": [-121, -358, -265, -72]}, "second": {"300 K": [-514, -317, -139, 10], "600 K": [-550, -394, -200, -13], "900 K": [-168, -351, -231, -49]}, "third": {"300 K": [-502, -306, -122, -7], "600 K": [-481, -379, -188, -24], "900 K": [54, -257, -231, -79]}}, "conductivity_over_relaxation_time_1e18_per_ohm_m_s": {"300 K": [0.032, 0.32, 3.2, 25], "600 K": [0.034, 0.31, 3.1, 23], "900 K": [0.2, 0.35, 2.8, 21]}, "conductivity_over_relaxation_time_by_axis_1e18_per_ohm_m_s": {"best conducting": {"300 K": [0.062, 0.62, 6.3, 60], "600 K": [0.071, 0.64, 6.4, 56], "900 K": [0.44, 0.76, 6.1, 50]}, "second": {"300 K": [0.024, 0.24, 2.4, 12], "600 K": [0.023, 0.22, 2.1, 10], "900 K": [0.11, 0.22, 1.7, 9.6]}, "third": {"300 K": [0.0095, 0.094, 0.87, 3.7], "600 K": [0.0085, 0.075, 0.69, 3.4], "900 K": [0.055, 0.079, 0.56, 3.2]}}, "undoped_seebeck_coefficient_microvolt_per_K": {"300 K": 133, "600 K": -44, "900 K": -58}, "undoped_seebeck_coefficient_with_scattering_by_density_of_states_microvolt_per_K": {"300 K": 323, "600 K": -58, "900 K": -144}, "undoped_seebeck_coefficient_by_axis_microvolt_per_K": {"best conducting": {"300 K": 228, "600 K": -21, "900 K": -65}, "second": {"300 K": -255, "600 K": -200, "900 K": -114}, "third": {"300 K": 179, "600 K": 89, "900 K": 104}}, "undoped_conductivity_over_relaxation_time_1e18_per_ohm_m_s": {"300 K": 1.1e-05, "600 K": 0.014, "900 K": 0.2}, "undoped_conductivity_over_relaxation_time_by_axis_1e18_per_ohm_m_s": {"best conducting": {"300 K": 2.4e-05, "600 K": 0.03, "900 K": 0.43}, "second": {"300 K": 6.2e-06, "600 K": 0.0079, "900 K": 0.11}, "third": {"300 K": 3.5e-06, "600 K": 0.0041, "900 K": 0.055}}, "undoped_carriers_of_each_sign_per_cm3": {"300 K": 150000000000000.0, "600 K": 2.4e+17, "900 K": 4e+18}, "fermi_level_above_the_conduction_band_bottom_eV": {"300 K": [-0.09, -0.03, 0.06, 0.26], "600 K": [-0.23, -0.11, 0.02, 0.26], "900 K": [-0.29, -0.22, -0.04, 0.25]}, "conductivity_mass_in_electron_masses": {"300 K": [0.88, 0.88, 0.88, 1.1], "600 K": [0.91, 0.91, 0.92, 1.2], "900 K": [1.0, 1.0, 1.0, 1.3]}, "seebeck_mass_in_electron_masses": {"300 K": [1.2, 1.2, 1.3, 0.71], "600 K": [1.2, 1.2, 1.2, 0.75], "900 K": [1.1, 1.1, 1.1, 0.79]}, "highest_power_factor_over_relaxation_time_1e10_W_per_m_K2_s": {"300 K": 7.5, "600 K": 17, "900 K": 22}, "doping_at_that_power_factor_per_cm3": {"300 K": 2e+20, "600 K": 2e+20, "900 K": 3e+20}, "seebeck_coefficient_at_that_power_factor_microvolt_per_K": {"300 K": -101, "600 K": -161, "900 K": -177}, "gap_of_these_bands_eV": 0.62}, "structure": {"cell": {"a": 18.924, "b": 3.849, "c": 6.81, "beta": 96.5}, "sites": [["Cu", "4i", 0.0419, 0, 0.1677], ["Cu", "4i", 0.2906, 0, 0.5628], ["Zr", "4i", 0.3558, 0, 0.9564], ["Se", "4i", 0.2459, 0, 0.2183], ["Se", "4i", 0.4182, 0, 0.6383], ["S", "4i", 0.083, 0, 0.8566]], "relaxed_in": "r²SCAN", "starting_structure": "a calculated one from the Open Quantum Materials Database"}, "ground_state": {"method": "r²SCAN", "program": "dft", "energy_above_hull_meV_per_atom": 0, "magnetic_order": "none"}, "notes_on_the_results": {"notes": ["The undoped crystal's own electrons and holes change the coefficient by 10 μV/K or more up to 10¹⁸ per cm³ at 600 K and up to 10¹⁹ at 900 K, and the second set's often at heavier doping and lower temperature too. Those values hang on the gap, and on giving electrons and holes the same relaxation time. r²SCAN usually makes a gap too narrow.", "The bands have a gap of 0.62 eV, against a gap of 0.65 eV without spin–orbit coupling.", "Within 0.3 eV of their bottom, the conduction bands have minima at the zone-boundary point k = (0, 0, 0.5) (one valley). Here k is in the reciprocal axes of the conventional cell. Valleys with a barrier of under 15 meV between them count as one. Where two bands cross, the interpolation can make the crossing look like a valley.", "The sums count the calculated bands' states within 1.2 eV of the band edges, with BoltzTraP2's limit on the Fermi function's argument (fd._FD_XMAX) set to 60. For the second set, our script finds the mean squared velocity at each energy in bins of 0.005 meV, on up to eight randomly shifted k-meshes.", "BoltzTraP2 interpolated the bands from 1,051 k-points that symmetry leaves distinct, and misses further points near the edges by about 1 meV. The crystal's lattice planes lie up to 9.4 Å apart, so each k-point near a band edge was put on a line of 16 across the zone, at right angles to those planes. As a check, the sums were repeated with lines of half as many, and with a Fourier series that is smoother from one line to the next, each time with other random shifts. That changes the given tables of Seebeck coefficients and conductivities by 2% or less, with a coefficient's size taken as at least 86 μV/K and at most 500."]}, "run_times": {"this_property": ["r²SCAN+SOC single point with band energies, 3 runs (12 atoms, 100 k-points): from 45 s (bands at 51 k-points) to 1.9 min (bands at 157 k-points) on 16 vCPUs (Intel Xeon), summing to 4.1 min.", "r²SCAN+SOC single point with band energies, 4 runs (12 atoms, 100 k-points, bands at 194 k-points): 2.3 to 4.3 min each on 16 vCPUs (Intel Xeon), summing to 12 min.", "BoltzTraP2, band interpolation and Boltzmann transport, 3 runs (12 atoms, 11 bands): from 10 s (535 irreducible k-points) to 14 s (1,051 irreducible k-points) on 4 vCPUs (Intel Xeon), summing to 37 s.", "BoltzTraP2, band interpolation and search for valleys (12 atoms, 11 bands, 281 irreducible k-points): 3 s on 4 vCPUs (AMD EPYC).", "Together these used 4.3 vCPU-hours."]}}